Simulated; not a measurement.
{"formula": "BiInSe", "space_group": "Pnma", "property": "refractive index and optical absorption", "method": {"name": "r²SCAN+rVV10 by independent particles, moved to HSE06's gap, without excitons, local fields, phonons or spin–orbit coupling", "program": "dft", "known_error": "In our test on PbTe, whose gap spin–orbit coupling nearly closes, this method falsely made it a solar cell of 28% efficiency."}, "notes": ["If p, d or f levels of Bi form a band edge, spin–orbit coupling mixes them, which can shrink the spread between polarisations.", "The onsets share the error of HSE06's gap. In our tests on 56 compounds of Tl, Pb or Bi, HSE06 without spin–orbit coupling missed the measured gap by 0.5 eV on average, and was usually too wide.", "Coordinates of k are in the reciprocal axes of the conventional cell.", "The remaining notes are on the crystal's structure and ground state.", "The ground state's two gaps alone don't show whether spin–orbit coupling has inverted the bands.", "Without spin–orbit coupling, the gap in r²SCAN+rVV10 of a compound of Pb, Bi or Po can be far wider than the real one, as it is in PbTe and Bi₂Te₃.", "With spin–orbit coupling a gap in r²SCAN+rVV10 is usually too narrow, unless the bands are inverted, so it needn't be nearer the real one than the gap without."], "caution": "Some of these results are doubtful; see the notes after them.", "structure": {"cell": {"a": 17.148, "b": 4.23, "c": 5.072}, "sites": [["Bi", "4c", 0.0339, 0.25, 0.1787], ["In", "4c", 0.1736, 0.25, 0.8631], ["Se", "4c", 0.3196, 0.25, 0.0341]], "relaxed_in": "r²SCAN+rVV10", "starting_structure": "a guess, made by putting other elements into another crystal's structure, and relaxing or resizing it with learned potentials"}, "values": {"refractive_index_at_long_wavelengths": 3.57, "electronic_permittivity": 12.7, "refractive_index_at_589_nm": 4.39, "refractive_index_at_589_nm_by_polarisation": {"along a": 4.76, "along b": 4.36, "along c": 4.03}, "birefringence_at_long_wavelengths": 0.151, "birefringence_at_589_nm": 0.729, "abbe_number": null, "onset_of_direct_absorption_at_1_per_μm_eV": 1.19, "onset_above_band_gap_eV": 0.16, "onset_of_direct_absorption_at_10_per_μm_eV": 1.72, "direct_absorption_at_589_nm_per_μm": 19, "efficiency_of_an_ideal_solar_cell_0.5_μm_thick_by_direct_absorption_percent": 27.2}, "ground_state": {"method": "r²SCAN+rVV10", "program": "dft", "energy_above_hull_meV_per_atom": 0, "magnetic_order": "none"}, "notes_on_the_results": {"notes": ["Spin–orbit coupling takes much of HSE06's gap, so this spectrum, which lacks it, may be far from the real one.", "Every transition is moved up by 0.19 eV, which makes the least direct gap 1.15 eV, as in HSE06. The band gap in HSE06 is 1.03 eV, and without phonons nothing is absorbed between the two.", "The transition across r²SCAN+rVV10's least direct gap, at a point near k = (0.04, 0, 0.21), is allowed: its Kane energy 2|p|²/m is 1.86 eV, as a mean over polarisations (4.1 along a, 0.00 along b and 1.5 along c). Another strong transition lies only 0.05 eV higher, and isn't counted.", "Some polarisation reaches 1 per μm at 1.16 eV, and at 1.36 eV all of them do, a spread of 0.20 eV. By axis, it is first reached at 1.16 eV along a, 1.36 eV along b and 1.17 eV along c.", "Up to 8 eV, the mean ε₂, smoothed, has a peak of 19 at 3.0 eV.", "Light of 589 nm lies above the direct gap, so the index there is the real part of a complex one, which we haven't tested and which can change fast with the wavelength. The mean index doesn't rise from 656 nm to 486, where it is 4.24 and 4.23, so it has no Abbe number.", "Sunlight (AM1.5G) offers 46.8 mA/cm² above the band gap of 1.03 eV, of which a film 500 nm thick on a mirror, with no reflection at its front, absorbs 40.4 by direct transitions. With only the radiative loss of a perfect absorber with that gap, a film's efficiency would be 27.2%.", "Spin–orbit coupling, which is left out, narrows the least direct gap by 0.58 eV, and may move the onsets by as much. A solar cell's efficiency could be far from this one.", "Spin–orbit coupling may invert these bands, which would make this spectrum's edge false."]}, "run_times": {"this_property": ["HSE06 single point with band energies (12 atoms, 50 k-points, bands at 8 k-points): 57 s on 16 vCPUs (AMD EPYC).", "r²SCAN+rVV10 single point with independent-particle optics, 2 runs (12 atoms, 84 k-points): 37 s (1 k-point for the optics, 20 empty bands) and 13 min (65 empty bands) on 4 vCPUs (AMD EPYC).", "Together these used 68 vCPU-minutes."]}}